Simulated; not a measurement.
{"formula": "K2YbP4O12", "space_group": "I-4", "property": "orbital make-up of the electronic states", "method": {"name": "r²SCAN, with Löwdin's projections of the states", "program": "our DFT code", "known_error": "In our tests on 61 crystals, our DFT code and VASP agreed within 0.05 eV on a centre and 1 point on a share nine times in ten, but another choice of orbitals often changes a share by 10 to 60% of itself, and typically moves a centre by 0.1 eV, or by 0.3 for an early metal's d and 0.7 for a metal's p."}, "notes": ["Our DFT code projects the states on free atoms' orbitals, made orthogonal by Löwdin's method, and our own script averages over energy, so counts and shares are approximate.", "A shell's centre is the mean energy of the middle 80% of its filled states, over all its element's atoms, and its marks are the means around their 10% and 90% points. Its count includes its share of the bonds, so a formally empty shell has one too.", "Energies are from the valence-band top, and states are counted down to −12 eV, or −17 for K 3p. A shell may have gaps between its marks, so its centre is a mean and needn't be a level. Weight in a distant band can pull a mark far out, and the centre too.", "The shares of the highest filled and the lowest empty state are means over any states that are degenerate with them. Those within 0.3 eV can differ, since a flatter band nearby can outweigh that state.", "The d shell of Yb is wide enough to take in part of the neighbours' states, so its weight in the filled states can be too high.", "These states are calculated without spin–orbit coupling, which would split Yb 4f, and could mix or swap the make-up of the band edges.", "The remaining notes are on the crystal's structure and ground state.", "r²SCAN binds trivalent Yb too weakly, by about 0.6 eV for each Yb atom beyond its usual error, and divalent YbCl₂ by 0.4, in our tests against measurement.", "r²SCAN puts ytterbium's filled 4f states too high, so the real gap may be much wider than r²SCAN's.", "With spin–orbit coupling a gap in r²SCAN is usually too narrow, so it needn't be nearer the real one than the gap without."], "caution": "Some of these results are doubtful; see the notes after them.", "structure": {"cell": {"a": 7.358, "c": 9.914}, "sites": [["K", "4e", 0, 0, 0.1733], ["Yb", "2c", 0, 0.5, 0.25], ["P", "8g", 0.1614, 0.2183, 0.5343], ["O", "8g", 0.0523, 0.8053, 0.5694], ["O", "8g", 0.1104, 0.6923, 0.0409], ["O", "8g", 0.1825, 0.7437, 0.3353]], "relaxed_in": "r²SCAN", "starting_structure": "a guess, made by putting other elements into another crystal's structure, and relaxing or resizing it with learned potentials"}, "values": {"filled_shells": {"K 3p": {"electrons_per_atom": 5.7, "centre_eV": -16.76, "lower_mark_eV": -16.9, "upper_mark_eV": -16.6}, "Yb 5d": {"electrons_per_atom": 0.8, "centre_eV": -9.0, "lower_mark_eV": -11.3, "upper_mark_eV": -6.8}, "Yb 4f": {"electrons_per_atom": 13.9, "centre_eV": -0.03, "lower_mark_eV": -0.1, "upper_mark_eV": 0.0}, "P 3p": {"electrons_per_atom": 0.8, "centre_eV": -10.05, "lower_mark_eV": -11.6, "upper_mark_eV": -7.4}, "O 2p": {"electrons_per_atom": 4.6, "centre_eV": -8.37, "lower_mark_eV": -11.2, "upper_mark_eV": -6.7}}, "shares_within_0.3_eV_of_the_valence_band_top_percent": {"Yb 4f": 99}, "shares_within_0.3_eV_of_the_conduction_band_bottom_percent": {"Yb 4f": 4, "O 2p": 4, "the rest": 91}, "shares_of_the_highest_filled_state_percent": {"Yb 4f": 99}, "shares_of_the_lowest_empty_state_percent": {"Yb 4f": 14, "O 2p": 2, "the rest": 83}}, "ground_state": {"method": "r²SCAN", "program": "our DFT code", "energy_above_hull_meV_per_atom": 31, "magnetic_order": "none"}, "notes_on_the_results": {"notes": ["What a shell has below the lowest energy that is counted, as in the 2s bands of N, O and F, is left out, so its count can be short. That limit may run through a band here, so the marks and centres of P 3p and O 2p may depend on it.", "The highest energy at which K 3p holds most of the states is −16.66 eV, and the next band begins 0.20 eV above that.", "The rest of the states lies in shells that aren't named, such as most elements' outer s, or in no orbital, as between the atoms. At the conduction-band bottom it is so large that the named shells are a poor description. Most metals' empty p shells aren't projected on, so their neighbours' counts and shares take in part of that weight.", "The remaining notes are on the crystal's structure and ground state.", "Spin–orbit coupling takes the ground state's density of states at the Fermi level from 0.00 to 1.08 per eV per atom."]}, "run_times": {"this_property": ["Our DFT code, r²SCAN single point with density of states (19 atoms, 6×6×6 k-mesh, 11×11×11 k-mesh for the density of states): 80 s on 16 vCPUs (Intel Xeon)."]}}